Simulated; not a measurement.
{"property": "adsorption energy", "adsorbate": "W(CO)6", "adsorbate_name": "hexacarbonyltungsten", "adsorbate_formula": "C6O6W", "surface": "a free monolayer of MoS₂", "series": ["Adsorption of the metal carbonyls on a free monolayer of MoS₂, changing the metal", "Adsorption of compounds of W on a free monolayer of MoS₂, changing the ligands", "Adsorption of W(CO)6 on layered materials, changing the material"], "definition": "The energy of the slab with one adsorbate, less those of the relaxed clean slab and the free adsorbate, so that a negative one means binding. It has no zero-point, thermal or spin–orbit term.", "method": "Plane-wave PAW DFT, with a dipole correction and Gaussian smearing of 0.01 eV, extrapolated to none. r²SCAN+rVV10 relaxed the slabs at a cutoff of 570 eV with a shifted 2×2 mesh. rev-vdW-DF2, RPBE-D3, HSE06-D3 and ωB97M-V are self-consistent single points on those structures, at 510 eV (570 for ωB97M-V). D3 is the dftd3 library's, with zero damping for RPBE and Becke–Johnson damping for HSE06. The free adsorbate is in a box, at Γ, relaxed from a conformer that the learned potential OrbMol chose. The DFT code's cutoffs are the middle of a smooth edge, and its single points have its search for lower electronic states. The slab's runs have no spin, and that with the adsorbate was tested for a magnetic state.", "slab": "The sheet has the bulk crystal's lattice, and one atom is held so that it can't drift. Its cell has 32 S and 16 Mo, and one adsorbate on one side, which is 0.72 per nm².", "search": "The learned potential PET-MAD with D3 and another learned potential proposed poses from 240 starts and 54 further moves. DFT took a few steps in 10 trials, and went on to relax 4. The search was for the whole molecule, and didn't look for its reactions, whose products may lie much lower. Starts were put in contact, so a barrier may lie between the gas and a structure here.", "known_errors": "Against 9 measured energies of hydrocarbons, N₂ and CO on graphite or graphene, r²SCAN+rVV10 passed our check. It missed them by 0.01 eV on average (3% of their mean), and changes between like cases by 0.02 eV (7%). The other methods' errors in the energies were 6% in rev-vdW-DF2 and 6% in RPBE-D3. None of those adsorbates had W, so this case counts as unchecked. In 76 adsorptions of molecules on silicon and, less often, its oxide and nitride, mostly weak ones, the mean differences from our values corrected to CCSD(T) were 8% (0.05 eV) for r²SCAN+rVV10, 10% for rev-vdW-DF2, 12% for ωB97M-V, 15% for RPBE-D3 and 17% for HSE06-D3. In 70 random cases, two searches that were at least as thorough as this one differed by over 0.05 eV in five (by up to 1.2 eV, or about 50%), and in a sixth only one of them found a minimum with the molecule whole. So a lower structure is missed in a few per cent or more. In 25 cases, 1.3 to 2 times the area moved the energy by 0.02 eV on average (1%), and 0.19 at most. In 27 cases on nine crystalline faces, a slab half as thick again moved it by 0.01 eV on average (1%) and 0.08 at most, but on rutile TiO₂(110) the thickness moved it by up to 0.3 eV (12%).", "adsorption_energy_eV": {"r²SCAN+rVV10": -0.37, "rev-vdW-DF2": -0.33, "RPBE-D3": -0.43, "HSE06-D3": -0.6, "ωB97M-V": -0.45}, "agreement": "The 5 functionals agree on the sign. They span 0.27 eV, or 73% of r²SCAN+rVV10's value.", "in_r²SCAN+rVV10": {"geometry": {"about": "A bond here is a distance within 0.4 Å of the sum of two covalent radii, or 0.3 Å with H.", "binding": "No atom of it is within bonding distance of the surface, and it has no ordinary hydrogen bond.", "pair_that_comes_nearest_to_a_bond_ang": {"adsorbate O to surface S": 3.39}, "height_of_its_lowest_O_over_the_outermost_S_ang": 2.99, "largest_move_in_the_slab_but_for_H_ang": {"S": 0.01}, "shortest_distance_to_its_periodic_images_ang": 8.26}, "parts_of_the_energy_eV": {"straining_the_slab": 0.0, "straining_the_adsorbate": 0.01, "joining_the_two_in_those_shapes": -0.38}, "rVV10's_term_within_the_whole_eV": -0.32, "bader_charges_e": {"net_on_the_adsorbate's_atoms": -0.02}, "dipole_of_the_free_adsorbate_debye": 0.0, "shift_of_the_vacuum_level_on_adsorption_eV": -0.03, "structure": {"about": "In Å, from the slab's nearest atom, with z along the outward normal.", "cell_ang": [[12.693, 0.0, 0.0], [-6.346, 10.992, 0.0], [0.0, 0.0, 24.0]], "adsorbate": ["W -1.62 0.91 4.73", "C -0.66 -0.45 5.92", "O -0.13 -1.21 6.59", "C -0.93 2.42 5.92", "O -0.54 3.26 6.59", "C -3.28 0.76 5.91", "O -4.21 0.67 6.58", "C 0.08 1.07 3.59", "O 1.06 1.16 3.00", "C -2.33 -0.63 3.58", "O -2.74 -1.52 2.99", "C -2.60 2.31 3.58", "O -3.16 3.11 2.99"], "nearest_atoms_of_the_slab": ["S 0.00 0.00 0.00", "S -3.17 0.01 0.00", "S -1.58 2.75 0.00", "S -4.76 2.75 0.00", "S -1.58 -2.75 0.00", "S 1.59 2.75 0.00", "S -4.75 -2.74 0.01", "S -3.17 5.50 0.01", "S 3.18 0.01 0.01", "Mo -3.17 -1.83 -1.55"]}}, "orbital_levels_from_the_vacuum_eV": {"about": "A thin slab's edges differ from a thick crystal's, and may be those of either face. An empty level within 1.2 eV of the vacuum is left out.", "r²SCAN+rVV10": {"clean_slab_over_the_whole_zone": {"highest_filled": -6.16, "lowest_empty": -4.4}, "free_adsorbate": {"highest_filled": -6.6, "lowest_empty": -2.74}, "clean_slab_on_the_mesh": {"highest_filled": -6.19, "lowest_empty": -4.34}, "with_the_adsorbate_on_the_mesh": {"highest_filled": -6.15, "lowest_empty": -4.31, "shares_of_those_on_the_adsorbate": [0.01, 0.0]}}, "HSE06": {"clean_slab_over_the_whole_zone": {"highest_filled": -6.38, "lowest_empty": -4.23}, "free_adsorbate": {"highest_filled": -6.92, "lowest_empty": -2.38}, "clean_slab_on_the_mesh": {"highest_filled": -6.44, "lowest_empty": -4.16}, "with_the_adsorbate_on_the_mesh": {"highest_filled": -6.43, "lowest_empty": -4.15, "shares_of_those_on_the_adsorbate": [0.0, 0.0]}}}, "runs_below": "They are those on the slab with its adsorbate, and any that ran out of memory. The references' had like inputs, and are left out with their warnings. The first steps were stopped after six on purpose, which the DFT code can call a failure.", "run_times": ["relaxations with a learned potential, and not DFT (61 atoms): 19 s on one shared H100.", "search for poses with the learned potential PET-MAD-S 1.6.0 and D3 (61 atoms): 940 s on 16 vCPUs (AMD EPYC).", "r²SCAN+rVV10 first steps from several poses in the DFT code, 3 runs (61 atoms): 322 to 687 s each on 8 vCPUs (AMD EPYC).", "r²SCAN+rVV10 relaxation, 4 runs (61 atoms): 44 to 77 s each on 8 vCPUs (AMD EPYC).", "r²SCAN+rVV10 single point, 2 runs (61 atoms): 691 to 902 s each on 8 vCPUs (AMD EPYC).", "rev-vdW-DF2 and RPBE single points (61 atoms): 70 s on 8 vCPUs (AMD EPYC).", "HSE06 single point (61 atoms): 19 s on one H200.", "ωB97M-V single point (61 atoms): 43 s on one H200."]}